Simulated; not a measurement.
{"formula": "Ni7Ge", "space_group": "Fm-3m", "property": "vacancy", "of": {"defect": "Ge vacancy", "charge": 0}, "method": {"name": "r²SCAN supercell, relaxed in a fixed cell", "program": "dft", "known_error": "In 25 pure metals the vacancy's energy was 0.3 eV from the measured one on average and up to 1.1 eV off; no alloy or metallic compound was checked, and of magnetic compounds only two oxides, whose O vacancies were 0.3 and 0.9 eV too high."}, "notes": ["It is in a ferromagnetic supercell of 64 atoms that repeats every 9.9 Å.", "In the compound the chemical potential of Ge is at most its element's, and wherever it is lower, the vacancy costs less by as much.", "The remaining notes are on the crystal's structure and ground state.", "r²SCAN can give a metal moments that are too large, or that the real one lacks, and can choose the wrong order."], "caution": "Some of these results are doubtful; see the notes after them.", "structure": {"cell": {"a": 7.02}, "sites": [["Ni", "4a", 0, 0, 0], ["Ni", "24d", 0, 0.25, 0.25], ["Ge", "4b", 0.5, 0.5, 0.5]], "relaxed_in": "r²SCAN", "starting_structure": "a calculated one from the Alexandria database"}, "values": {"formation_energy_with_its_atom_put_in_its_element_eV": 2.49, "the_same_with_no_atom_moved_eV": 2.68, "element_as": "Ge (space group Fd-3m)", "change_of_net_moment_muB": 1.3}, "ground_state": {"method": "r²SCAN", "program": "dft", "energy_above_hull_meV_per_atom": 21, "magnetic_order": "ferromagnetic"}, "notes_on_the_results": {"notes": ["The energy with no atom moved is rough, since it adds the gain by relaxing as found on the relaxation's coarser k-points.", "Relaxing moves the nearest atoms: 12 Ni by 0.05 Å inwards.", "The final run's finer k-points raised the vacancy's energy by 0.12 eV, which is included. A learned potential (PET-OMat) gave DFT its first guess, and found no other low minimum by pushing the atoms around this vacancy."]}, "run_times": {"this_property": ["The learned potential PET-OMat, relaxations of a supercell with a vacancy (63 atoms, 1 defect position): 25 s on 16 vCPUs (AMD EPYC).", "r²SCAN relaxation in a fixed cell, 2 runs (3×3×3 k-mesh, spin-polarised): 41 s (64 atoms, 4 steps) and 88 s (63 atoms, 6 steps) on 16 vCPUs (Intel Xeon).", "r²SCAN single point, 2 runs (8 atoms, spin-polarised): 8 s (6×6×6 k-mesh) and 16 s (12×12×12 k-mesh) on 4 vCPUs (Intel Xeon 6975P-C).", "r²SCAN single point, 2 runs (63 atoms, spin-polarised): 46 s (3×3×3 k-mesh) and 3.7 min (6×6×6 k-mesh) on 16 vCPUs (Intel Xeon).", "Together these used 1.9 vCPU-hours.", "Its runs, timed or not, include those on the perfect crystal, but not any shared ones behind its element's energy."]}}